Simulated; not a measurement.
{"formula": "BaSrTi2O6", "space_group": "Fm-3m", "property": "the gap in a hybrid whose exact exchange follows the crystal's screening at every distance", "method": {"name": "a range-separated dielectric-dependent hybrid, starting from the crystal as relaxed in r²SCAN", "program": "dft", "run_in": "DD-RSH-CAM with spin–orbit coupling", "in_general": "DD-RSH-CAM (Chen et al., 2018, Phys. Rev. Materials 2, 073803) has full exact exchange at short range, and at long range a share 1/ε∞, by r²SCAN. Elements beyond Ni bring spin–orbit coupling, except beside some lanthanides. Zero-point motion is omitted. On 37 semiconductors without O or Cu, at measured cells, its mean error was 0.16 eV, and plain HSE06's 0.22. Many oxides' gaps are 0.5 to 1 eV too wide. The DFT code gives the permittivity, the screening and the levels. Our own scripts fit the range, and find the band edges, taking levels between the k-mesh's points from a like hybrid of shorter range.", "caveats": ["Where a band edge is made of d levels whose shell isn't full, DD-RSH-CAM's gap can be far too wide: by 1 to 3 eV in the monoxides from MnO to NiO (Liu et al., 2020, J. Phys.: Condens. Matter 32, 015502). In our tests it is 0.7 eV too wide in TiO₂, whose shell is empty, and in LiCoO₂, whose cobalt has no moment, it is 6.5 eV where HSE06 gives 4.2.", "The real crystal has Ba and Sr at random. This is an ordered cubic model of it, in which they alternate."]}, "notes": ["The DFT code calculated the crystal as relaxed in r²SCAN, with no atom moved, and made its orbitals self-consistent in the dielectric-dependent hybrid DD-RSH-CAM. Here its share of exact exchange falls from 100% at short range to 17.1% at long range, and the rest is PBE's. The share is half way down when two electrons are 0.33 Å apart.", "The share at long range is the inverse of the electronic permittivity, which by perturbation theory in r²SCAN is 5.84.", "Where a band edge is made of d levels whose shell isn't full, DD-RSH-CAM's gap can be far too wide: by 1 to 3 eV in the monoxides from MnO to NiO (Liu et al., 2020, J. Phys.: Condens. Matter 32, 015502). In our tests it is 0.7 eV too wide in TiO₂, whose shell is empty, and in LiCoO₂, whose cobalt has no moment, it is 6.5 eV where HSE06 gives 4.2."], "structure": {"cell": {"a": 7.905}, "sites": [["Ba", "4a", 0, 0, 0], ["Sr", "4b", 0.5, 0.5, 0.5], ["Ti", "8c", 0.25, 0.25, 0.25], ["O", "24d", 0, 0.25, 0.25]], "relaxed_in": "r²SCAN", "starting_structure": "a guess, made by putting Sr on some of the Ba sites of a supercell of BaTiO3"}, "values": {"band_gap_by_DD-RSH-CAM_in_eV": 4.12, "excess_of_the_least_direct_gap_over_the_band_gap_by_DD-RSH-CAM_in_eV": 0, "electronic_permittivity_by_r²SCAN": 5.84, "inverse_range_of_the_screening_in_Å⁻¹": 1.44}, "notes_on_the_results": {"notes": ["The inverse range, μ = 1.44 Å⁻¹, is fitted to the screening, as calculated at 530 wavevectors in the random-phase approximation on r²SCAN's bands.", "Band gap in DD-RSH-CAM, with spin–orbit coupling: 4.12 eV, direct, at Γ. Without the coupling the band gap is 4.13 eV."]}, "run_times": {"this_calculation": ["r²SCAN DFPT permittivity and Born charges with their ground state (10 atoms, 5×5×5 k-mesh, 5×5×5 k-mesh for the density and further k-points of its own for the field's response): 27 s on 4 vCPUs (Intel Xeon).", "RPA@r²SCAN dielectric matrix at one q-point with its ground state (10 atoms, 4 k-points, 1,108 empty bands, 150 eV screening cutoff): 9 s on 16 vCPUs (AMD EPYC).", "DD-RSH-CAM single point (10 atoms, 4×4×4 k-mesh): 8 s on 16 vCPUs (AMD EPYC).", "r²SCAN+SOC single point with band energies (10 atoms, 4×4×4 k-mesh, with a search for the band edges over many further k-points): 6 s on 16 vCPUs (AMD EPYC).", "DD-RSH-CAM+SOC single point (10 atoms, 4×4×4 k-mesh): 75 s on 16 vCPUs (AMD EPYC).", "Together these used 28 vCPU-minutes."]}}